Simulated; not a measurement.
{"series": "Adatoms on bare Si(100), with buckled dimers (p(2×2))", "what_changes": "the adatom", "about": "These values are gathered from the members' own records, and the series may have further members that aren't given here. A pair of members is compared in the methods that have both. The methods disagree on it if two put it in opposite orders, each by more than any stated margin, and it's otherwise too close to tell if one is within that margin. Signs are counted likewise. A percentage is null where the mean size is within the margin. Agreement between methods doesn't show that they're right.", "quantities": [{"quantity": "barrier for hopping, in the easiest direction, in eV"}, {"quantity": "barrier for hopping, in any other direction, in eV"}, {"quantity": "adsorption energy, in eV", "methods_and_checks": ["Plane-wave PAW in the DFT code. Sites and paths were searched on a learned potential that was corrected to each member's first method, and were converged in every semilocal one, while any hybrid's values are single points. An adsorption energy is from the clean slab and the free atom, and is negative where the atom binds. Against 26 measured adsorption energies of metal atoms, nearly all on metals, r²SCAN+rVV10's median error is 26% (0.53 eV; always guessing the measured median gives 15%), and it binds too strongly in 21. That misses our mark of 10%."], "members": [{"member": "H", "note": "Its own record lists a doubt.", "PBEsol": -3.248}, {"member": "C", "note": "Its own record lists a doubt, and the adatom is only metastable on the surface. A rearranged structure has an adsorption energy of -6.71 eV in r²SCAN+rVV10.", "PBEsol": -6.625}, {"member": "N", "note": "Its own record lists a doubt, and the adatom is only metastable on the surface. A rearranged structure has an adsorption energy of -5.63 eV in r²SCAN+rVV10.", "PBEsol": -5.917}, {"member": "F", "note": "Its own record lists a doubt.", "PBEsol": -5.737}, {"member": "Na", "note": "Its own record lists a doubt.", "PBEsol": -2.286}, {"member": "Mg", "note": "Its own record lists a doubt.", "PBEsol": -1.857}, {"member": "Si", "note": "Its own record lists a doubt.", "PBEsol": -4.336}, {"member": "P", "note": "Its own record lists a doubt, and the adatom is only metastable on the surface. A rearranged structure has an adsorption energy of -4.37 eV in r²SCAN+rVV10.", "PBEsol": -4.314}, {"member": "S", "note": "Its own record lists a doubt.", "PBEsol": -5.152}, {"member": "Cl", "note": "Its own record lists a doubt.", "PBEsol": -4.136}, {"member": "Ti", "note": "Its own record lists a doubt.", "PBEsol": -5.981}, {"member": "V", "note": "Its own record lists a doubt, and the adatom is only metastable on the surface. A rearranged structure has an adsorption energy of -4.86 eV in r²SCAN+rVV10.", "PBEsol": -5.376}, {"member": "Cr", "note": "Its own record lists a doubt, and the adatom is only metastable on the surface. A rearranged structure has an adsorption energy of -3.56 eV in r²SCAN+rVV10.", "PBEsol": -3.376}, {"member": "Mn", "note": "Its own record lists a doubt, and the adatom is only metastable on the surface.", "PBEsol": -3.614}, {"member": "Fe", "note": "Its own record lists a doubt, and the adatom is only metastable on the surface. A rearranged structure has an adsorption energy of -4.87 eV in r²SCAN+rVV10.", "PBEsol": -4.849}, {"member": "Co", "note": "Its own record lists a doubt, and the adatom is only metastable on the surface. A rearranged structure has an adsorption energy of -5.29 eV in r²SCAN+rVV10.", "PBEsol": -5.258}, {"member": "Ni", "note": "Its own record lists a doubt, and the adatom is only metastable on the surface. A rearranged structure has an adsorption energy of -5.35 eV in r²SCAN+rVV10.", "PBEsol": -5.041}, {"member": "Cu", "note": "Its own record lists a doubt, and the adatom is only metastable on the surface. A rearranged structure has an adsorption energy of -3.73 eV in r²SCAN+rVV10.", "PBEsol": -3.468}, {"member": "Zn", "note": "Its own record lists a doubt.", "PBEsol": -1.389}, {"member": "Ga", "note": "Its own record lists a doubt.", "PBEsol": -3.111}, {"member": "Ge", "note": "Its own record lists a doubt.", "PBEsol": -3.937}, {"member": "Zr", "note": "Its own record lists a doubt.", "PBEsol": -6.913}, {"member": "Nb", "note": "Its own record lists a doubt, and the adatom is only metastable on the surface. A rearranged structure has an adsorption energy of -6.35 eV in r²SCAN+rVV10.", "PBEsol": -6.748}, {"member": "Mo", "note": "Its own record lists a doubt, and the adatom is only metastable on the surface. A rearranged structure has an adsorption energy of -5.64 eV in r²SCAN+rVV10.", "PBEsol": -5.66}, {"member": "Ru", "note": "Its own record lists a doubt, and the adatom is only metastable on the surface. A rearranged structure has an adsorption energy of -7.49 eV in r²SCAN+rVV10.", "PBEsol": -6.898}, {"member": "Rh", "note": "Its own record lists a doubt, and the adatom is only metastable on the surface. A rearranged structure has an adsorption energy of -5.32 eV in r²SCAN+rVV10.", "PBEsol": -6.097}, {"member": "Pd", "note": "Its own record lists a doubt, and the adatom is only metastable on the surface. A rearranged structure has an adsorption energy of -5.01 eV in r²SCAN+rVV10.", "PBEsol": -4.611}, {"member": "Ag", "note": "Its own record lists a doubt.", "PBEsol": -2.673}, {"member": "In", "note": "Its own record lists a doubt.", "PBEsol": -2.889}, {"member": "Sn", "note": "Its own record lists a doubt.", "PBEsol": -3.552}, {"member": "Sb", "note": "Its own record lists a doubt, and the adatom is only metastable on the surface.", "PBEsol": -3.276}, {"member": "Hf", "note": "Its own record lists a doubt.", "PBEsol": -6.753}, {"member": "Ta", "note": "Its own record lists a doubt.", "PBEsol": -7.57}, {"member": "W", "note": "Its own record lists a doubt, and the adatom is only metastable on the surface. A rearranged structure has an adsorption energy of -7.43 eV in r²SCAN+rVV10.", "PBEsol": -6.911}, {"member": "Re", "note": "Its own record lists a doubt, and the adatom is only metastable on the surface. A rearranged structure has an adsorption energy of -7.86 eV in r²SCAN+rVV10.", "PBEsol": -6.708}, {"member": "Os", "note": "Its own record lists a doubt, and the adatom is only metastable on the surface. A rearranged structure has an adsorption energy of -8.82 eV in r²SCAN+rVV10.", "PBEsol": -7.758}, {"member": "Ir", "note": "Its own record lists a doubt, and the adatom is only metastable on the surface. A rearranged structure has an adsorption energy of -7.41 eV in r²SCAN+rVV10.", "PBEsol": -7.164}, {"member": "Pt", "note": "Its own record lists a doubt, and the adatom is only metastable on the surface. A rearranged structure has an adsorption energy of -6.98 eV in r²SCAN+rVV10.", "PBEsol": -6.207}, {"member": "Au", "note": "Its own record lists a doubt.", "PBEsol": -3.592}, {"member": "Pb", "note": "Its own record lists a doubt.", "PBEsol": -3.352}, {"member": "Bi", "note": "Its own record lists a doubt.", "PBEsol": -2.989}], "agreement": {"margin": 0.02, "all methods": {"on_each_member's_sign": {"agree": 41, "disagree": 0}, "on_each_pair's_order": {"agree": 699, "disagree": 114, "too_close_to_tell": 7}}}}]}